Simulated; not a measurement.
{"formula": "KBiSn2Br8", "space_group": "P2/m", "property": "refractive index and optical absorption", "method": {"name": "r²SCAN with spin–orbit coupling, by independent particles, with the shift that would give HSE06's gap without the coupling, and without excitons, local fields or phonons", "program": "dft", "known_error": "In our tests it missed 15 measured gaps of compounds of Tl, Pb or Bi by 0.4 eV on average, mostly too low, and eight refractive indices were 4% too high."}, "notes": ["Each transition is smeared by 0.1 eV, which limits how well an onset is placed.", "If this is a halide perovskite, its gap with the coupling is far too narrow: in our tests by 0.5 eV with germanium, and in static cubic cells by 1.1 to 2.1 with tin and 1.5 with lead.", "The remaining notes are on the crystal's structure and ground state.", "Without spin–orbit coupling, the gap in r²SCAN+rVV10 of a compound of Pb, Bi or Po can be far wider than the real one, as it is in PbTe and Bi₂Te₃.", "With spin–orbit coupling a gap in r²SCAN+rVV10 is usually too narrow, so it needn't be nearer the real one than the gap without."], "caution": "Some of these results are doubtful; see the notes after them.", "values": {"refractive_index_at_long_wavelengths": 2.3, "electronic_permittivity": 5.28, "refractive_index_at_589_nm": 2.87, "refractive_index_at_589_nm_by_polarisation": {"along b": 2.51, "at 38° from a": 2.92, "at 39° from c": 3.16}, "birefringence_at_long_wavelengths": 0.161, "birefringence_at_589_nm": 0.644, "abbe_number": null, "onset_of_direct_absorption_at_1_per_μm_eV": 1.95, "onset_above_band_gap_eV": 0.29, "onset_of_direct_absorption_at_10_per_μm_eV": 2.16, "direct_absorption_at_589_nm_per_μm": 7.0, "efficiency_of_an_ideal_solar_cell_0.5_μm_thick_by_direct_absorption_percent": 19.4}, "structure": {"cell": {"a": 6.787, "b": 8.836, "c": 7.107, "beta": 90.91}, "sites": [["K", "1a", 0, 0, 0], ["Bi", "1b", 0, 0.5, 0], ["Sn", "2l", 0.5, 0.2477, 0.5], ["Br", "2m", 0.2635, 0, 0.6297], ["Br", "2n", 0.2298, 0.5, 0.6629], ["Br", "4o", 0.2587, 0.2721, 0.1503]], "relaxed_in": "r²SCAN+rVV10", "starting_structure": "a calculated one from the Alexandria database"}, "ground_state": {"method": "r²SCAN+rVV10", "program": "dft", "energy_above_hull_meV_per_atom": 55, "magnetic_order": "none"}, "notes_on_the_results": {"notes": ["Every transition is moved up by 0.39 eV, which without the coupling would make the least direct gap 2.57 eV, as in HSE06. The coupling narrows r²SCAN's least direct gap by 0.63 eV, to 1.55 eV, which the shift makes 1.95 eV. It narrows r²SCAN's band gap by 0.60 eV, and the same change turns the 2.26 eV in HSE06 into 1.66 eV.", "The absorption at 589 nm is rough: near that height above the edge, a sum on this k-mesh without the coupling is up to 30% off the converged absorption. The absorption that is given below without the coupling is the converged one.", "Some polarisation reaches 1 per μm at 1.95 eV, and at 2.03 eV all of them do, a spread of 0.08 eV. The first polarisation lies at 24° from c and the last at 22° from a, 89° apart.", "Up to 9 eV, the mean ε₂, smoothed by 0.1 eV, has peaks of 3.2 at 2.5 eV, 5.2 at 4.2 eV and 7.2 at 5.2 eV.", "Light of 589 nm lies above the direct gap, so the index there is the real part of a complex one, which we haven't tested and which can change fast with the wavelength. The mean index doesn't rise from 656 nm to 486, where it is 2.69 and 2.37, so it has no Abbe number.", "Sunlight (AM1.5G) offers 23.7 mA/cm² above the band gap of 1.66 eV, of which a film 500 nm thick on a mirror, with no reflection at its front, absorbs 15.6 by direct transitions. With only the radiative loss of a perfect absorber with that gap, a film's efficiency would be 19.4%.", "Without the coupling, by the same functional and shift, absorption would reach 1 per μm at 2.57 eV, which is 0.31 eV above its band gap of 2.26 eV; the spread between polarisations would be 0.26 eV; the index at 589 nm would be 2.44; a film's efficiency would be 9.5%."]}, "run_times": {"this_property": ["r²SCAN single point, 2 runs (12 atoms): 16 s (24 k-points) and 35 s (96 k-points) on 4 vCPUs (Intel Xeon).", "r²SCAN single point with band energies, 2 runs (12 atoms, 24 k-points): 13 s (bands at 71 k-points) and 14 s (bands at 49 k-points) on 16 vCPUs (Intel Xeon).", "HSE06 single point with band energies (12 atoms, 24 k-points, bands at 5 k-points): 23 s on 16 vCPUs (Intel Xeon).", "r²SCAN+SOC single point with band energies (12 atoms, 24 k-points, with a search for the band edges over many further k-points): 8 s on 16 vCPUs (AMD EPYC).", "r²SCAN+SOC single point with independent-particle optics (12 atoms, 72 k-points, 576-point k-mesh for the optics, 254 bands): 13 min on 16 vCPUs (Intel Xeon).", "r²SCAN single point with independent-particle optics (12 atoms, 72 k-points, 576-point k-mesh for the optics, 127 bands): 70 s on 16 vCPUs (Intel Xeon).", "r²SCAN single point with independent-particle optics (12 atoms, 48 k-points, 127 bands, k·p interpolation between the k-points): 2.1 min on 4 vCPUs (Intel Xeon).", "Together these used 4.3 vCPU-hours."]}}